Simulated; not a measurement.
{"formula": "WSb2O6", "space_group": "P-1", "property": "point defect", "of": {"defect": "Te on Sb's site", "site": ["Sb", "2i", 0.1279, 0.5683, 0.6682]}, "method": {"name": "r²SCAN supercell at one k-point, searched from several starting structures in PBEsol, corrected for its size, and set against HSE06's band edges", "program": "VASP 6.6.1, with our DFT code for the band edges and the permittivity, and pydefect 0.10.1 for the correction"}, "notes": ["Only the nearest neighbours are listed, so longer bonds may be left out. In such a compound of W, HSE06's gap may be too wide as well as too narrow, and the levels' depths err with it. The edges' error also passes into the formation energies of charged states, and of those with a shallow or localised carrier.", "The remaining notes are on the crystal's structure and ground state.", "The gap in r²SCAN is typically 20 to 30% too narrow, by our tests."], "structure": {"cell": {"a": 7.471, "b": 7.501, "c": 10.252, "alpha": 70.81, "beta": 71.17, "gamma": 83.31}, "sites": [["W", "2i", 0.2277, 0.2714, 0.0107], ["W", "2i", 0.2681, 0.7734, -0.0002], ["Sb", "2i", 0.0683, 0.1255, 0.671], ["Sb", "2i", 0.1279, 0.5683, 0.6682], ["Sb", "2i", 0.3787, 0.9235, 0.3335], ["Sb", "2i", 0.425, 0.374, 0.3319], ["O", "2i", 0.0246, 0.7439, 0.9432], ["O", "2i", 0.0895, 0.7337, 0.1866], ["O", "2i", 0.1241, 0.8023, 0.434], ["O", "2i", 0.1942, 0.3774, 0.5635], ["O", "2i", 0.2424, 0.0895, 0.1852], ["O", "2i", 0.2504, 0.4747, 0.0599], ["O", "2i", 0.2453, 0.0253, 0.9435], ["O", "2i", 0.2659, 0.4031, 0.813], ["O", "2i", 0.3079, 0.1173, 0.4354], ["O", "2i", 0.3833, 0.69, 0.5626], ["O", "2i", 0.4011, 0.7576, 0.8147], ["O", "2i", 0.4749, 0.7541, 0.0577]], "relaxed_in": "r²SCAN", "starting_structure": "a calculated one from the Materials Cloud three-dimensional crystals database, as copied in the data set Massive Atomic Diversity"}, "values": {"host_band_gap_eV": 2.44, "stable_charges": [1, 0], "transition_levels": [{"charges": "+1/0", "above_valence_band_eV": 2.43, "below_conduction_band_eV": 0.01, "kind": "shallow donor"}], "formation_energy_with_fermi_level_at_valence_band_top_eV": {"+1": -1.48, "0": 0.95, "-1": 4.08}, "formation_energy_with_fermi_level_in_mid_gap_eV": -0.26, "growth_for_these_energies": {"favours_the_defect": "most", "chemical_potentials_from_elements_at_0_K_eV": {"Te": 0.0, "Sb": -0.98}, "in_equilibrium_with": ["elemental Te", "solid WO₃ from the Materials Project", "solid SbO₂ from the Materials Project"]}}, "ground_state": {"method": "r²SCAN", "program": "our DFT code", "energy_above_hull_meV_per_atom": 0, "magnetic_order": "none"}, "notes_on_the_results": {"notes": ["Charges from +1 to −1 were calculated, in a supercell of 72 atoms whose images lie 10.0 Å apart. There, at one mean-value k-point, away from Γ, VASP relaxed eleven defect structures with PBEsol, and then, with r²SCAN, the best at each charge that the defect held. A relaxation stops, often at its first step in the second functional, once it is predicted to gain under 4 meV more in the first or 8 meV in the second, and that gain is counted. One that runs out of steps may have up to 50 meV left. The size correction (after Kumagai and Oba) uses a static permittivity of 19 to 76 by axis. Of three sites it is on the one that is lowest at a charge of +1, by 0.01 and 0.04 eV in PBEsol. Its other charges were started only there, and on another site its levels may differ. Of the four sites that Sb has, only three were calculated.", "Aligned by the mean electrostatic potential, HSE06's valence-band top lies 0.42 eV below r²SCAN's, and its conduction-band bottom 0.30 eV above r²SCAN's, whose gap is 1.72 eV with the supercell's settings. These values leave out spin–orbit coupling, which narrows the ground state's gap by 0.02 eV. Unless it is said below, a deep level stays put while those edges move, so its depth changes by that edge's shift.", "The level (+1/0) is shallow: no deeper state of its electron was found by a search that began in PBEsol, and a hydrogen-like model with a calculated band mass of 0.77 free-electron masses binds it by roughly 0.011 eV. No negative state was found to be stable in the gap (though the crossing (+1/−1) lies only 0.34 eV inside the conduction band).", "At a charge of +1, it has 3 O at 1.91 to 1.95 Å, where Sb had 3 O at 1.99 to 2.07 Å.", "At a charge of −1 it or the atoms near it can rearrange, but the best such structure that was found misses being stable by 0.69 eV where it comes nearest: it has 3 O at 1.98 to 2.26 Å, where Sb had 3 O at 1.99 to 2.07 Å (of which 2 O are now 2.90 Å away), and lies 0.8 Å off the site.", "At a charge of −1 the extra electrons spread widely from each of the search's usual starting structures that settled in PBEsol, whose conduction band lies too low. So three distorted starting structures were relaxed again at a k-point where that band lies 0.59 eV higher. The lowest structure that kept those electrons localised was relaxed in r²SCAN at the usual k-point, and kept them there too.", "O₂ is taken as no richer than at 1000 K and 1 bar, and all else is at 0 K. With the Fermi level less than 1.48 eV above the valence-band top its energy is below zero, so it would form until it had pushed the Fermi level back."], "on_the_method": {"known_error": "Twenty donors' levels were 0.15 eV from measured ones on average, but the seven deeper than 0.1 eV were 0.4 off and the worst 1.4; formation energies were 0.5 eV off for Schottky and Frenkel pairs, nearly all in halides, and a like calculation of neutral oxygen vacancies was 0.8 eV off."}}, "run_times": {"this_property": ["Our DFT code, r²SCAN single point (36 atoms, 18 k-points): 23 s on 4 vCPUs (Intel Xeon 6975P-C).", "Our DFT code, HSE06 single point (36 atoms, 18 k-points): 93 s on 32 vCPUs (AMD EPYC).", "Our DFT code, r²SCAN single point with band energies (36 atoms, 45 k-points, bands at 4 k-points): 56 s on 4 vCPUs (Intel Xeon 6975P-C).", "Our DFT code, r²SCAN DFPT Γ-point phonons, permittivity and Born charges with their ground state (36 atoms, 40 k-points, further k-points of its own for the field's response): 6.6 min on 16 vCPUs (AMD EPYC).", "Our DFT code, r²SCAN DFPT Γ-point phonons with their ground state (36 atoms, 140 k-points): 23 min on 16 vCPUs (AMD EPYC).", "pydefect, finite-size charge corrections, 11 runs: 2 to 3 s each on 4 vCPUs, summing to 28 s.", "Its runs, timed or not, include those on the perfect crystal, and any on an element, but not those behind its hull of competing phases."]}}